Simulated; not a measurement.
{"formula": "Rb2SiSe3", "space_group": "C2/m", "property": "refractive index and optical absorption", "method": {"name": "r²SCAN+rVV10 by independent particles, moved to HSE06's gap, without excitons, local fields, phonons or spin–orbit coupling", "program": "dft", "known_error": "In our tests on 54 crystals with direct gaps over 1.2 eV, it missed the refractive index measured below the gap by 3% on average, while Abbe numbers were about a quarter too high, and absorption near the edge was often only half the measured."}, "notes": ["The onsets share the error of HSE06's gap. In our tests on 150 semiconductors to which it gave 1 to 4 eV, HSE06 missed the measured gap by 0.3 eV on average, and was up to about 1 eV too narrow in ionic ones.", "Coordinates of k are in the reciprocal axes of the conventional cell.", "The remaining notes are on the crystal's structure and ground state.", "The gap in r²SCAN+rVV10 is typically 20 to 30% too narrow, by our tests."], "values": {"refractive_index_at_long_wavelengths": 2.02, "electronic_permittivity": 4.07, "refractive_index_at_589_nm": 2.1, "refractive_index_at_589_nm_by_polarisation": {"along b": 2.01, "along a": 2.13, "perpendicular to the ab plane": 2.15}, "birefringence_at_long_wavelengths": 0.113, "birefringence_at_589_nm": 0.136, "abbe_number": 17, "onset_of_direct_absorption_at_1_per_μm_eV": 3.52, "onset_above_band_gap_eV": 0.59, "onset_of_direct_absorption_at_10_per_μm_eV": 4.16, "direct_absorption_at_589_nm_per_μm": 0, "efficiency_of_an_ideal_solar_cell_0.5_μm_thick_by_direct_absorption_percent": 1.1}, "structure": {"cell": {"a": 13.625, "b": 7.073, "c": 9.849, "beta": 124.31}, "sites": [["Rb", "4i", 0.0847, 0, 0.3658], ["Rb", "4i", 0.3043, 0, 0.1824], ["Si", "4i", 0.3832, 0, 0.818], ["Se", "4g", 0, 0.2552, 0], ["Se", "4i", 0.2047, 0, 0.7749], ["Se", "4i", 0.3901, 0, 0.5983]], "relaxed_in": "r²SCAN+rVV10", "starting_structure": "a calculated one, made by putting other elements into a structure from the Materials Project or the Crystallography Open Database and relaxing it with the learned potential PET-OMat"}, "ground_state": {"method": "r²SCAN+rVV10", "program": "dft", "energy_above_hull_meV_per_atom": 0, "magnetic_order": "none"}, "notes_on_the_results": {"notes": ["Every transition is moved up by 0.58 eV, which makes the least direct gap 3.04 eV, as in HSE06. The band gap in HSE06 is 2.93 eV, and without phonons nothing is absorbed between the two.", "The transition across r²SCAN+rVV10's least direct gap, at the zone-boundary point k = (1, 0, −0.5), is forbidden or nearly so: its Kane energy 2|p|²/m is under 0.01 eV. The first transition at that point whose mean Kane energy is 1 eV or more lies 1.04 eV higher.", "Direct absorption that is under 1 per μm, but can still matter in a thick piece, begins at the least direct gap of 3.04 eV.", "Some polarisation reaches 1 per μm at 3.49 eV, and at 3.80 eV all of them do, a spread of 0.32 eV. The first polarisation lies along b and the last at 60° from a, 90° apart. In between, the strongest absorption falls back to 1.8 per μm, at 3.67 eV.", "Up to 10 eV, the mean ε₂, smoothed by 0.1 eV, has peaks of 7.7 at 7.2 eV and 7.2 at 7.9 eV.", "Sunlight (AM1.5G) offers 2.3 mA/cm² above the band gap of 2.93 eV, of which a film 500 nm thick on a mirror, with no reflection at its front, absorbs 0.5 by direct transitions. With only the radiative loss of a perfect absorber with that gap, a film's efficiency would be 1.1%."]}, "run_times": {"this_property": ["HSE06 single point with band energies (12 atoms, 30 k-points, bands at 5 k-points): 37 s on 16 vCPUs (Intel Xeon).", "r²SCAN+rVV10 single point with independent-particle optics (12 atoms, 45 k-points, 138 bands, k·p interpolation between the k-points): 2.1 min on 4 vCPUs (Intel Xeon).", "r²SCAN+rVV10 single point with independent-particle optics (12 atoms, 45 k-points, 1 k-point for the optics, 24 empty bands): 64 s on 4 vCPUs (Intel Xeon).", "Together these used 23 vCPU-minutes."]}}